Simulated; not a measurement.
{"material": "amorphous SiO₂/largely crystalline HfO₂ with an oxide layer of 50% Be and 50% Tm", "family": "dipole layers between amorphous silica and largely crystalline hafnia", "design": {"dopant": "Be", "codopant": "Tm", "share": 50}, "added_cations_1e14_per_cm2": {"Be": 3.63, "Tm": 3.63}, "method": "Learned potentials made this structure. NEP89 quenched the two films, and PET-MAD relaxed them, and then, with every mass set to 25 u, melted the middle of the stack at 5000 K, held it at 3200 K for 4.5 ps, cooled it to 1400 K in 9 ps and then to 100 K, and relaxed it. r²SCAN in our DFT code at 500 eV (PAW, Γ point, dipole correction) then relaxed it for up to 12 steps, towards 0.12 eV/Å. Atoms tagged 0 stayed where the potentials put them, and those tagged 2 moved as one body. The undoped stacks' and crystalline oxides' values were calculated beforehand in our DFT code, with the same PAW files. A threshold shift is the vacuum step of a blank, which is the same stack with a layer of HfO₂, less this stack's. The learned potential is poor for open 4f shells, so it melted Lu in place of Tm, and only the DFT relaxation tells the two apart. There Tm is trivalent, with its 4f electrons held in the core, so their levels are left out of the gap.", "check_against_measurements": "This method missed its check: for six elements, differences between mean shifts were 0.32 V off, where 0.25 was allowed and predicting no change gives 0.44. That supports a large change's direction, and not its size. The other quantities are unchecked. No measured shift was compared for Be. No measured shift was compared for Tm.", "limits": "There is no silicon channel, gate metal or fixed charge, and the layer was put at the interface by hand. The potentials have no explicit long-range electrostatics. PET-MAD's energies favour large dipoles more than r²SCAN's do, so it probably exaggerates differences between layers. The slab's free faces can set its gap. The melt's height is fixed by an assumed volume for each oxide, which the added thickness mostly repeats.", "note": "This is one small glass. Its step scatters from glass to glass by 0.6 to 1.2 V, depending on the layer, so only the mean of many is a prediction. A state's shares are as our DFT code divides it among the atoms, and another division would give other shares.", "caution": "Some of these results are doubtful; see the notes after them.", "zero_of_the_shifts": "The blank only adds HfO₂ to HfO₂, which should shift nothing, yet its vacuum step lies 0.26 ± 0.05 V from that of the stack with no layer, for an unknown cause. So the zero of these shifts is unsure by about that much, and those from the blank were mostly more negative than the measured ones. This layer's mean shift is negative from the blank and positive from the stack with no layer, so the calculation doesn't show which way it moves a threshold.", "threshold_shift_of_all_cells_V": {"mean": -0.06, "standard_error": 0.083, "cells": 127, "mean_from_the_stack_with_no_layer": 0.203}, "r2SCAN": {"vacuum_step_hafnia_less_silica_eV": -2.612, "slab_gap_eV": 2.972, "highest_filled_state_shares": {"O": 0.95, "Si": 0.04, "Hf": 0.0, "Be": 0.0, "Tm": 0.01}, "lowest_empty_state_shares": {"O": 0.41, "Si": 0.0, "Hf": 0.59, "Be": 0.0, "Tm": 0.0}, "threshold_shift_V": 0.938, "largest_force_left_eV_per_angstrom": 2.164, "dopants": {"Be": {"effective_coordination_number": 3.47, "oxygen_bond_angstrom": 1.595, "share_of_its_oxygens_on_Si": 0.67, "share_of_its_oxygens_on_Hf": 0.47}, "Tm": {"effective_coordination_number": 5.18, "oxygen_bond_angstrom": 2.195, "share_of_its_oxygens_on_Si": 0.77, "share_of_its_oxygens_on_Hf": 0.5}}, "Si_O_Si_bridges": 37, "oxygens_on_one_Si": 22, "O_O_bonds": 0}, "structure_from_the_learned_potentials": {"cell_angstrom": [10.5, 10.5, 28.0], "elements": "O O O Si O O O Si Si Si O O O O Si O O O O O O O O O O Si Si O O O Si Si O Si O O Si O O O Si Si Si O Si O O Si O O O O O O O O Si O Si O O Si Si O Si O Si Si O Si O O O Hf O O Hf O O Hf O O O Hf O O Hf Hf Hf O O Hf Hf O O O Hf Hf O O O O O O O Hf O Hf Hf Hf O O O O O O O Hf O O Hf O O Hf O Hf O O O Hf Hf O Hf O O O O O O O O Hf Hf O Be Tm O Be O Be O O O O Be O O O Tm O Tm Tm", "tags": "100111011010110110000010100110101110001000001010011100100010110000110111221221111112122221112211212222122111121212221111221121111111212112222121111111111111111111", "positions_angstrom": [[7.731, 9.955, 12.164], [8.244, 7.063, 5.079], [1.873, 1.411, 6.898], [1.681, 6.062, 11.678], [0.592, 9.602, 11.296], [2.206, 6.428, 10.178], [1.326, 9.439, 7.168], [6.797, 6.248, 10.675], [10.335, 2.94, 9.442], [7.905, 9.722, 8.375], [5.047, 1.193, 12.228], [9.821, 8.393, 6.358], [7.402, 7.753, 10.713], [1.292, 3.422, 13.606], [4.308, 3.884, 6.288], [7.706, 0.747, 14.911], [5.864, 2.822, 10.14], [9.495, 9.501, 8.704], [7.973, 9.884, 5.164], [5.726, 4.216, 5.564], [7.394, 2.097, 5.432], [3.8, 10.243, 7.393], [7.452, 2.365, 12.343], [7.485, 3.846, 7.481], [7.244, 5.745, 9.203], [7.238, 3.66, 5.868], [0.405, 1.994, 6.648], [1.311, 3.456, 9.486], [5.295, 3.82, 12.594], [1.698, 5.361, 7.634], [4.644, 10.12, 12.516], [2.68, 9.256, 8.015], [3.739, 3.996, 10.444], [2.079, 10.156, 11.068], [9.954, 2.263, 10.924], [7.784, 0.582, 7.494], [1.443, 4.853, 6.104], [3.001, 4.612, 5.593], [1.245, 8.657, 15.057], [8.394, 4.509, 5.09], [8.338, 4.94, 8.339], [3.43, 1.327, 7.288], [1.965, 6.646, 8.574], [0.536, 7.417, 8.631], [6.875, 9.223, 11.005], [4.382, 4.26, 7.892], [9.226, 4.175, 9.456], [0.031, 8.687, 7.76], [7.431, 8.528, 7.336], [2.553, 9.633, 9.589], [2.124, 1.234, 11.207], [5.327, 9.21, 11.359], [0.649, 3.451, 6.011], [0.347, 5.81, 5.301], [7.054, 10.073, 9.657], [4.195, 2.248, 6.201], [9.213, 5.822, 5.616], [9.158, 5.789, 7.243], [5.947, 2.482, 11.752], [9.852, 1.128, 5.768], [0.434, 5.035, 11.652], [0.387, 2.311, 14.369], [8.248, 0.815, 5.94], [3.086, 7.684, 7.955], [8.273, 8.459, 5.921], [10.147, 2.132, 8.043], [1.526, 7.23, 14.339], [4.496, 3.274, 9.239], [3.798, 1.894, 8.76], [5.366, 3.824, 14.281], [3.094, 9.705, 12.325], [2.932, 5.238, 12.372], [9.132, 1.064, 20.645], [5.209, 9.901, 21.346], [8.662, 5.377, 14.138], [3.935, 2.758, 22.543], [5.408, 6.222, 21.033], [4.935, 9.578, 19.139], [9.491, 7.864, 20.048], [2.523, 4.313, 18.903], [9.66, 4.494, 17.144], [6.665, 3.8, 17.78], [9.34, 2.624, 13.966], [2.828, 7.784, 22.29], [7.494, 6.254, 17.052], [1.04, 4.434, 20.85], [5.302, 2.688, 21.003], [7.762, 1.022, 22.181], [0.371, 6.431, 20.833], [0.671, 6.041, 15.128], [6.654, 3.069, 14.761], [7.639, 0.38, 16.951], [2.588, 4.437, 22.152], [3.389, 9.739, 22.738], [8.964, 3.892, 20.288], [7.115, 7.085, 19.902], [10.47, 2.633, 21.11], [4.251, 0.911, 18.352], [6.008, 8.17, 21.835], [6.857, 6.009, 22.53], [3.794, 4.342, 20.507], [6.323, 4.407, 20.626], [9.815, 7.489, 17.246], [8.722, 9.543, 22.143], [1.134, 8.379, 21.38], [9.25, 5.909, 15.921], [2.544, 0.754, 17.41], [0.746, 8.863, 17.128], [8.472, 3.557, 18.341], [7.983, 7.643, 21.704], [8.044, 9.798, 18.681], [9.131, 2.692, 22.662], [5.253, 9.551, 13.936], [1.457, 2.767, 22.715], [1.559, 6.193, 22.594], [1.112, 0.776, 21.174], [5.415, 5.312, 15.047], [8.072, 7.925, 18.269], [5.08, 7.425, 16.778], [4.822, 5.997, 18.899], [10.22, 9.872, 20.581], [3.862, 7.812, 20.631], [0.411, 10.112, 18.716], [2.377, 4.49, 15.091], [6.146, 0.079, 22.921], [5.659, 5.38, 17.143], [5.808, 0.875, 17.19], [1.031, 2.811, 18.978], [7.614, 8.948, 16.273], [4.098, 7.878, 18.51], [0.7, 1.448, 17.5], [6.952, 7.415, 13.829], [7.894, 4.335, 22.028], [10.446, 10.475, 16.204], [6.425, 0.96, 20.616], [1.706, 6.14, 19.271], [4.271, 2.772, 18.863], [6.656, 2.774, 22.511], [9.287, 6.068, 22.04], [3.812, 0.962, 20.667], [4.013, 6.05, 22.552], [7.604, 9.349, 14.197], [2.688, 1.158, 22.314], [3.021, 4.66, 16.995], [0.227, 9.974, 14.658], [4.956, 7.487, 14.669], [0.654, 0.804, 13.853], [7.721, 2.16, 14.109], [0.922, 2.702, 15.886], [4.297, 5.012, 11.521], [7.669, 5.523, 11.869], [2.989, 6.57, 14.694], [1.313, 7.259, 12.743], [3.88, 3.326, 14.685], [7.69, 6.19, 13.29], [9.01, 1.789, 17.706], [2.514, 8.326, 17.586], [9.52, 9.345, 13.888], [9.139, 4.008, 12.197], [5.273, 6.103, 11.061], [9.774, 0.348, 12.118], [1.994, 3.227, 11.417]]}, "structure_after_r2SCAN": {"cell_angstrom": [10.5, 10.5, 28.0], "elements": "O O O Si O O O Si Si Si O O O O Si O O O O O O O O O O Si Si O O O Si Si O Si O O Si O O O Si Si Si O Si O O Si O O O O O O O O Si O Si O O Si Si O Si O Si Si O Si O O O Hf O O Hf O O Hf O O O Hf O O Hf Hf Hf O O Hf Hf O O O Hf Hf O O O O O O O Hf O Hf Hf Hf O O O O O O O Hf O O Hf O O Hf O Hf O O O Hf Hf O Hf O O O O O O O O Hf Hf O Be Tm O Be O Be O O O O Be O O O Tm O Tm Tm", "tags": "100111011010110110000010100110101110001000001010011100100010110000110111221221111112122221112211212222122111121212221111221121111111212112222121111111111111111111", "positions_angstrom": [[7.571, 10.031, 12.03], [8.244, 7.063, 5.079], [1.873, 1.411, 6.898], [1.702, 6.108, 11.656], [0.514, 9.769, 11.222], [2.256, 6.392, 10.17], [1.326, 9.439, 7.168], [6.76, 6.282, 10.619], [10.374, 2.985, 9.401], [7.905, 9.722, 8.375], [5.028, 1.199, 12.157], [9.821, 8.393, 6.358], [7.319, 7.803, 10.637], [1.385, 3.463, 13.663], [4.308, 3.884, 6.288], [7.6, 0.807, 14.766], [5.881, 2.824, 10.075], [9.495, 9.501, 8.704], [7.973, 9.884, 5.164], [5.726, 4.216, 5.564], [7.394, 2.097, 5.432], [3.8, 10.243, 7.393], [7.465, 2.352, 12.255], [7.485, 3.846, 7.481], [7.24, 5.764, 9.17], [7.238, 3.66, 5.868], [0.405, 1.994, 6.648], [1.34, 3.515, 9.438], [5.353, 3.828, 12.511], [1.698, 5.361, 7.634], [4.548, 10.137, 12.442], [2.68, 9.256, 8.015], [3.74, 3.98, 10.46], [2.031, 10.207, 11.022], [10.063, 2.346, 10.91], [7.784, 0.582, 7.494], [1.443, 4.853, 6.104], [3.001, 4.612, 5.593], [1.086, 8.792, 14.908], [8.394, 4.509, 5.09], [8.338, 4.94, 8.339], [3.43, 1.327, 7.288], [1.965, 6.646, 8.574], [0.536, 7.417, 8.631], [6.725, 9.254, 10.895], [4.382, 4.26, 7.892], [9.233, 4.196, 9.466], [0.031, 8.687, 7.76], [7.431, 8.528, 7.336], [2.525, 9.591, 9.592], [2.24, 1.272, 11.057], [5.183, 9.229, 11.255], [0.649, 3.451, 6.011], [0.347, 5.81, 5.301], [6.946, 10.103, 9.566], [4.195, 2.248, 6.201], [9.213, 5.822, 5.616], [9.158, 5.789, 7.243], [5.954, 2.46, 11.67], [9.852, 1.128, 5.768], [0.486, 5.061, 11.658], [0.386, 2.336, 14.314], [8.248, 0.815, 5.94], [3.086, 7.684, 7.955], [8.273, 8.459, 5.921], [10.147, 2.132, 8.043], [1.59, 7.418, 14.242], [4.488, 3.275, 9.224], [3.798, 1.894, 8.76], [5.391, 3.776, 14.182], [2.99, 9.76, 12.321], [2.964, 5.261, 12.45], [8.435, 1.031, 20.332], [4.512, 9.867, 21.032], [8.765, 5.444, 14.024], [3.238, 2.725, 22.23], [4.711, 6.188, 20.72], [4.45, 9.608, 18.895], [8.776, 7.751, 19.771], [1.998, 4.39, 18.524], [9.817, 4.406, 17.043], [6.077, 3.541, 17.599], [9.363, 2.675, 13.807], [2.131, 7.75, 21.976], [7.55, 5.645, 17.073], [0.343, 4.401, 20.537], [4.605, 2.654, 20.69], [7.065, 0.988, 21.868], [-0.326, 6.397, 20.52], [0.856, 6.132, 15.03], [6.778, 3.254, 14.69], [7.327, 0.452, 16.802], [1.891, 4.404, 21.839], [2.692, 9.705, 22.425], [8.301, 3.904, 19.92], [6.322, 7.133, 19.528], [9.773, 2.599, 20.797], [3.832, 0.908, 18.038], [5.31, 8.136, 21.522], [6.16, 5.975, 22.217], [3.097, 4.308, 20.194], [5.626, 4.373, 20.313], [9.374, 7.616, 16.892], [8.025, 9.509, 21.83], [0.437, 8.345, 21.067], [9.426, 5.827, 15.838], [2.097, 0.496, 17.225], [0.481, 8.824, 16.968], [8.019, 3.902, 17.906], [7.286, 7.609, 21.391], [7.765, 9.671, 18.388], [8.434, 2.658, 22.349], [5.2, 9.579, 13.841], [0.76, 2.734, 22.402], [0.862, 6.159, 22.281], [0.415, 0.742, 20.861], [5.066, 5.281, 14.917], [7.38, 7.82, 17.787], [5.384, 7.285, 17.029], [4.061, 5.86, 18.689], [9.522, 9.838, 20.268], [3.165, 7.778, 20.318], [0.03, 9.965, 18.553], [2.726, 4.742, 14.627], [5.449, 0.045, 22.608], [5.028, 5.048, 17.11], [5.445, 0.812, 16.933], [0.768, 2.721, 18.811], [7.068, 8.959, 16.004], [3.778, 7.849, 18.305], [0.29, 1.369, 17.407], [6.957, 7.422, 13.742], [7.197, 4.301, 21.715], [10.075, 10.389, 16.075], [5.728, 0.926, 20.303], [0.983, 6.084, 18.888], [3.826, 2.76, 18.588], [5.959, 2.74, 22.198], [8.59, 6.034, 21.727], [3.115, 0.928, 20.354], [3.316, 6.016, 22.239], [7.526, 9.434, 13.998], [1.99, 1.124, 22.0], [3.068, 4.738, 16.673], [0.074, 10.035, 14.539], [5.16, 7.649, 14.865], [0.598, 0.838, 13.737], [7.758, 2.229, 13.998], [0.654, 2.506, 15.887], [4.336, 5.004, 11.488], [7.659, 5.585, 11.806], [3.132, 6.96, 14.543], [1.353, 7.348, 12.641], [3.946, 3.15, 14.544], [7.753, 6.241, 13.212], [8.557, 1.961, 17.515], [2.333, 8.081, 17.128], [9.419, 9.422, 13.686], [9.134, 4.08, 12.096], [5.237, 6.112, 10.989], [9.644, 0.464, 12.045], [1.967, 3.211, 11.389]]}, "notes_on_the_results": {"known_limit": "Where our DFT code holds a lanthanide's 4f shell in the core, it uses pslibrary's PAW files with an added f projector. That projector was set by agreement with VASP, so a repeat in VASP isn't wholly independent. "}, "run_times": ["melt and quench of 2 cells with the learned potential PET-MAD, 64 runs (162 atoms): 2,083 to 5,245 s each on 4 vCPUs (AMD EPYC, Intel Xeon).", "r²SCAN relaxation in our DFT code, 128 runs (162 atoms): 116 to 1,040 s each on 16 vCPUs (AMD EPYC, Intel Xeon).", "HSE06 single point in our DFT code, 4 runs (162 atoms): 441 to 1,067 s each on 16 vCPUs (AMD EPYC, Intel Xeon)."]}